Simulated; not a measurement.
{"subject": "A step of wet etching: the Si–N bond of Si(CH₃)₂(NH₂)–NHSiH₃, attacked in water by H₃PO₄, with 3 further water molecules", "context": "The cluster is a free molecule that stands for one site of SiCN, with no lattice to hold it. The etchant is met in hot phosphoric acid. Clusters and etchants are crossed systematically, so this needn't be a workable etch, and one step's rate isn't a film's etch rate.", "cluster_smiles": "C[Si:1](C)(N)[NH:2][SiH3]", "etchant_smiles": "[OH:3]P(O)(O)=O", "numbered_atoms": "1 is the centre, 2 leaves it, and 3 or an atom like it attacks. Protons on N, O, S and halogens are free to move, so the names are of the starting forms.", "total_charge": 0, "method": {"search": "A learned potential (OrbMol-v2), with a correction for the solvent that we fitted to DFT, searched at random for the complexes, intermediates and saddles, with protons passing directly or by way of the other molecules. It kept only paths on which the named etchant breaks the named bond, though a water may bind the centre too, and which leave the cluster's other bonds whole. So an attack by another of the molecules, on another bond or on a capping group may be faster. Most of that search ran on a quicker network that we taught to copy the potential, which then refined the lowest. All structures are closed shells, so no path by way of radicals, or of the solid's own electrons and holes, was searched.", "structures_and_vibrations": "B3LYP-D4 in PySCF, in a C-PCM continuum of water with SMD's radii (but at least 2 Å for metals), then converged the lowest candidates, followed each saddle downhill to both its ends by relaxations in short steps, and gave the vibrations, by differences of its forces. Its basis is def2-SVP on H to F, and def2-TZVP on heavier atoms without the main groups' f functions, with diffuse functions on N, chalcogens and halogens. Every structure, vibration and energy here is from DFT or beyond. ", "energies": "Final energies are single points by PySCF, in the def2-TZVPD basis with density fitting, in SMD's continuum of water at 25 °C, with SMD18's radii for Br and I and at least 2 Å for each metal. Elements past Kr have def2's scalar-relativistic core potentials, and there is no other relativity, no spin–orbit coupling and no counterpoise correction. The second continuum is C-PCM, with 1.2 times the van der Waals radii (1.32 Å for H, and at least 2.4 Å for metals) and no surface tensions. The values in a vacuum are on the same structures. There most ions with two or more negative charges don't bind their last electrons, which only the basis holds in. CCSD(T) is a composite estimate of its basis limit in a vacuum, with ωB97M-V's solvation energy added: Hartree–Fock in quadruple zeta, MP2's correlation extrapolated from triple and quadruple zeta (both by PySCF), and Psi4's DLPNO-CCSD(T) less its local MP2 in triple zeta, with its normal cut-offs, but for a tight one on pairs and looser ones on triples. The bases are jun-cc-pV(n+d)Z for H, B to F and Al to Cl, cc-pwCVnZ for the d block, and aug-cc-pwCVnZ less its highest diffuse shell for the heavier p block, with core potentials from Cu on. The d block's outer cores and the heavier p block's d shells are correlated, and other cores are frozen. On 14 small reactions of ours, the local approximation was 0.014 eV (0.6% of their mean size) from canonical CCSD(T) on average, and at most 0.04 eV (3%), and bound every complex a little too weakly.", "charges_and_bond_orders": "Charges, Wiberg's bond orders (both in intrinsic atomic orbitals) and frontier levels are ωB97M-V's in SMD. Atoms are numbered by their lines in that point's own structure, and angles are in degrees.", "free_energies": "A free energy adds to each method's energy the zero-point and thermal terms of a rigid rotor and harmonic oscillator, with Grimme's free-rotor entropy for soft modes, at 1 mol/L. Each state is the lowest arrangement that was found for it, with no symmetry number or entropy of conformers, so values are for one bond. Changes of conformer and of hydrogen bonds, the moves of protons away from an intermediate's centre or within the reactants' and products' complexes, and a metal's uptake of water are all taken to be fast.", "barriers_and_rates": "The barrier is the largest rise in free energy along the path, from the separate reactants, their complex, or any intermediate that is reached before that rise's top. B3LYP-D4, with estimated thermal terms, judges which minima off the path are so reached. But where such a minimum seemed deep enough to raise the barrier, and its way in lay within about 30 kJ/mol of that top, ωB97M-V at 25 °C settles it for all methods. Every method's barrier is along the path that is lowest by ωB97M-V, which needn't be its own lowest. Rates are Eyring's, with no tunnelling or recrossing. The continuum is that of pure water at 25 °C at every temperature, which is a rough stand-in for a hot or concentrated bath, and its own entropy is counted in the energy. Bringing molecules together costs a gas's entropy here, so a barrier from the separate reactants probably grows too fast with temperature, by roughly 15 kJ/mol in 100 K, and these rates give no reliable activation energy."}, "known_errors": "These calculations missed their check against measurements, in every method. On 31 measured rates of molecules in water, ωB97M-V's barriers are 13 kJ/mol (17%) off on average, which is over a hundredfold in rate. It orders 49 of 53 clearly different pairs of molecules' rates rightly, but its differences are about as far off as the measured ones are large. Against 19 etch rates of Si, Ge and their compounds, each taken as one site's barrier, it's 27 kJ/mol (30%) off, and orders only 16 of 21 clear pairs rightly, so it doesn't predict selectivities. Its 22 activation energies are 30 kJ/mol (51%) too low on average. No molecule tested an oxidation, fluoride's attack on Si, or any bond of Si or Ge but Si–O, and nothing tested HfO₂, ZrO₂, a low-k film or any III–V compound but AlN. For Si–N bonds, ωB97M-V's barriers are 38 kJ/mol (40%) too low on average against six etch rates of silicon nitride, and they wrongly make it faster than silica in dilute HF. In our own tests, three new searches in place of the one, with an earlier and less thorough way of following them up, moved 102 barriers by 4 kJ/mol (6%) on average, 13 of them by over 10, and by at most 26. Converging and vibrating the structures again in a triple-zeta basis on every atom moved 21 smaller cases' barriers by 1.2 kJ/mol (1.4%) on average, and by at most 4. The forces leave out the grid's response. Adding it, on a finer grid, moved 34 structures' free energies by 0.3 kJ/mol on average (0.4% of a typical barrier), and by at most 3.", "separate_reactants": {"about": "The zero of every level is the cluster alone at 1 mol/L, and the etchant together with its waters at 1 mol/L, each in the continuum.", "cluster": {"centre": "Si2", "centre's_charge": 1.62, "centre's_neighbours": [{"atoms": "Si2–N5", "group": "NH(Si), which leaves", "length_ang": 1.748, "bond_order": 0.73, "charge": -1.2, "hydrogen_bonds_accepted": 0}, {"atoms": "Si2–C1", "group": "CH₃", "length_ang": 1.865, "bond_order": 0.81, "charge": -0.91, "angle_from_the_leaving_atom": 110}, {"atoms": "Si2–C3", "group": "CH₃", "length_ang": 1.864, "bond_order": 0.81, "charge": -0.91, "angle_from_the_leaving_atom": 109}, {"atoms": "Si2–N4", "group": "NH₂", "length_ang": 1.728, "bond_order": 0.83, "charge": -1.04, "hydrogen_bonds_accepted": 0, "angle_from_the_leaving_atom": 109}], "highest_filled_eV": -9.219, "lowest_empty_eV": 0.959, "imaginary_modes_counted_as_real_per_cm": ["16i"]}, "etchant_with_its_waters": {"molecules": "H₃PO₄ + 3 H₂O", "highest_filled_eV": -11.023, "imaginary_modes_counted_as_real_per_cm": ["14i"]}}, "mechanism": "associative: the centre takes a new group, and the bond breaks afterwards", "lowest_path_found": [{"point": "the reactants' complex", "molecules": "Si₂C₂H₁₃N₂⁺ + H₂PO₄⁻ + 3 H₂O", "free_energy_at_25_C_kJ_per_mol": {"ωB97M-V": -15.9, "PBE0-D3(BJ)": -25.2, "r²SCAN-D4": -21.4, "LC-ωPBE-D3(BJ)": -21.3, "ωB97M-V in C-PCM": -8.8}, "energy_without_thermal_terms_by_ωB97M-V_kJ_per_mol": -90.4, "centre": "Si2", "centre's_charge": 1.61, "centre's_neighbours": [{"atoms": "Si2–N5", "group": "NH(Si), which leaves", "length_ang": 1.709, "bond_order": 0.86, "charge": -1.18, "hydrogen_bonds_accepted": 0}, {"atoms": "Si2–C1", "group": "CH₃", "length_ang": 1.848, "bond_order": 0.87, "charge": -0.9, "angle_from_the_leaving_atom": 112}, {"atoms": "Si2–C3", "group": "CH₃", "length_ang": 1.849, "bond_order": 0.87, "charge": -0.91, "angle_from_the_leaving_atom": 112}, {"atoms": "Si2–N4", "group": "NH₃", "length_ang": 1.849, "bond_order": 0.57, "charge": -0.8, "hydrogen_bonds_accepted": 0, "angle_from_the_leaving_atom": 106}]}, {"point": "saddle 1", "what": "Between the two ends of its descents, Si2–O7 forms.", "unstable_mode_per_cm": "81i", "that_mode_mostly_changes": ["Si2–O7"], "free_energy_at_25_C_kJ_per_mol": {"ωB97M-V": 12.4, "PBE0-D3(BJ)": 11.8, "r²SCAN-D4": 10.5, "LC-ωPBE-D3(BJ)": 9.5, "ωB97M-V in C-PCM": 20.1}, "energy_without_thermal_terms_by_ωB97M-V_kJ_per_mol": -69.4, "centre": "Si2", "centre's_charge": 1.57, "centre's_neighbours": [{"atoms": "Si2–N5", "group": "NH(Si), which leaves", "length_ang": 1.745, "bond_order": 0.79, "charge": -1.15, "hydrogen_bonds_accepted": 1}, {"atoms": "Si2–C1", "group": "CH₃", "length_ang": 1.853, "bond_order": 0.87, "charge": -0.89, "angle_from_the_leaving_atom": 119}, {"atoms": "Si2–C3", "group": "CH₃", "length_ang": 1.857, "bond_order": 0.86, "charge": -0.89, "angle_from_the_leaving_atom": 118}, {"atoms": "Si2–N4", "group": "NH₃", "length_ang": 1.931, "bond_order": 0.51, "charge": -0.76, "hydrogen_bonds_accepted": 0, "angle_from_the_leaving_atom": 96}, {"atoms": "Si2–O7", "group": "O(P)", "length_ang": 2.454, "bond_order": 0.16, "charge": -1.02, "hydrogen_bonds_accepted": 1, "angle_from_the_leaving_atom": 80}]}, {"point": "intermediate 1", "what": "an adduct", "molecules": "Si₂C₂H₁₅PN₂O₄ + 3 H₂O", "free_energy_at_25_C_kJ_per_mol": {"ωB97M-V": -13.2, "PBE0-D3(BJ)": -13.8, "r²SCAN-D4": -15.0, "LC-ωPBE-D3(BJ)": -16.9, "ωB97M-V in C-PCM": -9.8}, "energy_without_thermal_terms_by_ωB97M-V_kJ_per_mol": -95.9, "centre": "Si2", "centre's_charge": 1.57, "centre's_neighbours": [{"atoms": "Si2–N5", "group": "NH(Si), which leaves", "length_ang": 1.766, "bond_order": 0.76, "charge": -1.14, "hydrogen_bonds_accepted": 1}, {"atoms": "Si2–C1", "group": "CH₃", "length_ang": 1.875, "bond_order": 0.83, "charge": -0.89, "angle_from_the_leaving_atom": 119}, {"atoms": "Si2–C3", "group": "CH₃", "length_ang": 1.875, "bond_order": 0.82, "charge": -0.88, "angle_from_the_leaving_atom": 122}, {"atoms": "Si2–N4", "group": "NH₃", "length_ang": 2.089, "bond_order": 0.37, "charge": -0.77, "hydrogen_bonds_accepted": 0, "angle_from_the_leaving_atom": 87}, {"atoms": "Si2–O11", "group": "O(P)", "length_ang": 1.859, "bond_order": 0.44, "charge": -0.97, "hydrogen_bonds_accepted": 0, "angle_from_the_leaving_atom": 86}]}, {"point": "saddle 2", "what": "Between the two ends of its descents, H27 moves from O7 to N5.", "unstable_mode_per_cm": "792i", "that_mode_mostly_changes": ["N5–H27", "O7–H27"], "free_energy_at_25_C_kJ_per_mol": {"ωB97M-V": 0.4, "PBE0-D3(BJ)": -8.0, "r²SCAN-D4": -8.4, "LC-ωPBE-D3(BJ)": -8.9, "ωB97M-V in C-PCM": 11.4}, "energy_without_thermal_terms_by_ωB97M-V_kJ_per_mol": -69.2, "centre": "Si2", "centre's_charge": 1.57, "centre's_neighbours": [{"atoms": "Si2–N5", "group": "NH(Si), which leaves", "length_ang": 1.823, "bond_order": 0.66, "charge": -1.06, "hydrogen_bonds_accepted": 1}, {"atoms": "Si2–C1", "group": "CH₃", "length_ang": 1.87, "bond_order": 0.85, "charge": -0.88, "angle_from_the_leaving_atom": 116}, {"atoms": "Si2–C3", "group": "CH₃", "length_ang": 1.869, "bond_order": 0.85, "charge": -0.88, "angle_from_the_leaving_atom": 119}, {"atoms": "Si2–N4", "group": "NH₃", "length_ang": 2.137, "bond_order": 0.34, "charge": -0.77, "hydrogen_bonds_accepted": 0, "angle_from_the_leaving_atom": 86}, {"atoms": "Si2–O11", "group": "O(P)", "length_ang": 1.823, "bond_order": 0.49, "charge": -1.0, "hydrogen_bonds_accepted": 0, "angle_from_the_leaving_atom": 90}], "other_changing_bonds": [{"atoms": "N5–H27", "length_ang": 1.371, "bond_order": 0.35}, {"atoms": "O7–H27", "length_ang": 1.155, "bond_order": 0.48}]}, {"point": "intermediate 2", "what": "an adduct", "molecules": "Si₂C₂H₁₅PN₂O₄ + 3 H₂O", "free_energy_at_25_C_kJ_per_mol": {"ωB97M-V": -36.9, "PBE0-D3(BJ)": -37.1, "r²SCAN-D4": -38.6, "LC-ωPBE-D3(BJ)": -41.2, "ωB97M-V in C-PCM": -28.6}, "energy_without_thermal_terms_by_ωB97M-V_kJ_per_mol": -123.0, "centre": "Si2", "centre's_charge": 1.59, "centre's_neighbours": [{"atoms": "Si2–N5", "group": "NH₂(Si), which leaves", "length_ang": 2.076, "bond_order": 0.38, "charge": -0.94, "hydrogen_bonds_accepted": 0}, {"atoms": "Si2–C1", "group": "CH₃", "length_ang": 1.866, "bond_order": 0.85, "charge": -0.89, "angle_from_the_leaving_atom": 93}, {"atoms": "Si2–C3", "group": "CH₃", "length_ang": 1.867, "bond_order": 0.84, "charge": -0.89, "angle_from_the_leaving_atom": 89}, {"atoms": "Si2–N4", "group": "NH₃", "length_ang": 1.991, "bond_order": 0.45, "charge": -0.76, "hydrogen_bonds_accepted": 0, "angle_from_the_leaving_atom": 172}, {"atoms": "Si2–O7", "group": "O(P)", "length_ang": 1.687, "bond_order": 0.66, "charge": -0.97, "hydrogen_bonds_accepted": 0, "angle_from_the_leaving_atom": 84}]}, {"point": "saddle 3", "what": "Between the two ends of its descents, Si2–N5 breaks.", "unstable_mode_per_cm": "46i", "that_mode_mostly_changes": ["Si2–N5"], "free_energy_at_25_C_kJ_per_mol": {"ωB97M-V": -26.9, "PBE0-D3(BJ)": -28.7, "r²SCAN-D4": -30.6, "LC-ωPBE-D3(BJ)": -29.4, "ωB97M-V in C-PCM": -16.5}, "energy_without_thermal_terms_by_ωB97M-V_kJ_per_mol": -104.8, "centre": "Si2", "centre's_charge": 1.66, "centre's_neighbours": [{"atoms": "Si2–N5", "group": "NH₂(Si), which leaves", "length_ang": 2.922, "bond_order": 0.08, "charge": -1.01, "hydrogen_bonds_accepted": 0}, {"atoms": "Si2–C1", "group": "CH₃", "length_ang": 1.848, "bond_order": 0.88, "charge": -0.9, "angle_from_the_leaving_atom": 80}, {"atoms": "Si2–C3", "group": "CH₃", "length_ang": 1.845, "bond_order": 0.86, "charge": -0.9, "angle_from_the_leaving_atom": 83}, {"atoms": "Si2–N4", "group": "NH₃", "length_ang": 1.879, "bond_order": 0.56, "charge": -0.78, "hydrogen_bonds_accepted": 0, "angle_from_the_leaving_atom": 176}, {"atoms": "Si2–O7", "group": "O(P)", "length_ang": 1.644, "bond_order": 0.74, "charge": -0.96, "hydrogen_bonds_accepted": 0, "angle_from_the_leaving_atom": 77}]}, {"point": "the products' complex", "molecules": "SiC₂H₉PNO₄⁻ + SiH₆N⁺ + 3 H₂O", "free_energy_at_25_C_kJ_per_mol": {"ωB97M-V": -40.5, "PBE0-D3(BJ)": -52.6, "r²SCAN-D4": -53.5, "LC-ωPBE-D3(BJ)": -49.0, "ωB97M-V in C-PCM": -25.8}, "energy_without_thermal_terms_by_ωB97M-V_kJ_per_mol": -118.4, "centre": "Si2", "centre's_charge": 1.68, "centre's_neighbours": [{"atoms": "Si2–N5", "group": "NH₃(Si), which leaves", "length_ang": 4.72, "bond_order": 0, "charge": -0.82, "hydrogen_bonds_accepted": 0}, {"atoms": "Si2–C1", "group": "CH₃", "length_ang": 1.843, "bond_order": 0.85, "charge": -0.92}, {"atoms": "Si2–C3", "group": "CH₃", "length_ang": 1.841, "bond_order": 0.87, "charge": -0.91}, {"atoms": "Si2–N4", "group": "NH₃", "length_ang": 1.842, "bond_order": 0.59, "charge": -0.8, "hydrogen_bonds_accepted": 0}, {"atoms": "Si2–O11", "group": "O(P)", "length_ang": 1.636, "bond_order": 0.78, "charge": -0.98, "hydrogen_bonds_accepted": 0}]}], "barrier": {"at_25_C_kJ_per_mol": {"ωB97M-V": 28.3, "PBE0-D3(BJ)": 37.0, "r²SCAN-D4": 31.9, "LC-ωPBE-D3(BJ)": 30.9, "ωB97M-V in C-PCM": 28.9}, "range_over_the_methods_kJ_per_mol": 8.7, "that_range_as_percent_of_ωB97M-V's_barrier": 31, "by_ωB97M-V_it_runs": "from the reactants' complex to saddle 1", "its_parts_by_ωB97M-V_kJ_per_mol": {"energy_in_a_vacuum": 103.1, "the_continuum": -82.2, "zero_point_energy": 3.7, "thermal_enthalpy": -3.1, "minus_T_times_entropy": 6.7}, "the_same_rise_by_the_structures'_B3LYP-D4_kJ_per_mol": 39.8}, "rates": [{"celsius": 25, "barrier_by_ωB97M-V_kJ_per_mol": 28.3, "log10_of_the_rate_per_second_with_1_mol_per_L_of_etchant": {"ωB97M-V": 7.8, "PBE0-D3(BJ)": 6.3, "r²SCAN-D4": 7.2, "LC-ωPBE-D3(BJ)": 7.4, "ωB97M-V in C-PCM": 7.7}, "log10_of_the_dilute_rate_constant_from_the_separate_reactants_by_ωB97M-V_L_per_mol_s": "so high that the reactants' meeting would limit it"}, {"celsius": 80, "barrier_by_ωB97M-V_kJ_per_mol": 29.3, "log10_of_the_rate_per_second_with_1_mol_per_L_of_etchant": {"ωB97M-V": 8.5, "PBE0-D3(BJ)": 7.2, "r²SCAN-D4": 8.0, "LC-ωPBE-D3(BJ)": 8.2, "ωB97M-V in C-PCM": 8.1}}, {"celsius": 160, "barrier_by_ωB97M-V_kJ_per_mol": 41.9, "log10_of_the_rate_per_second_with_1_mol_per_L_of_etchant": {"ωB97M-V": 7.9, "PBE0-D3(BJ)": 8.0, "r²SCAN-D4": 8.1, "LC-ωPBE-D3(BJ)": 8.2, "ωB97M-V in C-PCM": 7.0}}], "net_reaction": {"about": "That bond's reaction with the neutral reagent, between separate molecules in the continuum with no explicit water, each at 1 mol/L but for water, which is pure. The form of C[Si](C)(N)OP(=O)(O)O that is used has NH₃(Si) and O(P) in place of the named form's NH₂(Si) and OH(P), since none was found that is clearly lower by ωB97M-V. Against eight measured equilibria, ωB97M-V's net reactions are 28 kJ/mol (109%) too favourable for the four in which HF replaces a borate's OH, and 6 (47%) off on average for the rest.", "smiles": "C[Si](C)(N)N[SiH3] + O=P(O)(O)O >> C[Si](C)(N)OP(=O)(O)O + N[SiH3]", "free_energy_at_25_C_kJ_per_mol": {"ωB97M-V": -75.4, "PBE0-D3(BJ)": -76.5, "r²SCAN-D4": -80.1, "LC-ωPBE-D3(BJ)": -78.1, "CCSD(T)": -74.2, "ωB97M-V in C-PCM": -65.0}, "energy_without_thermal_terms_by_ωB97M-V_kJ_per_mol": -90.4}, "starts_in_the_search": 10891, "series": ["Si–NHSiH₃, with NH₂ or CH₃ on the centre, in which what changes is the number of CH₃ groups on the centre", "Si(CH₃)₂(NH₂)–NHSiH₃ with each etchant"], "structures_ang": {"the separate cluster": ["C 0.897 -0.432 -1.919", "Si -0.226 0.006 -0.495", "C -1.504 1.267 -0.995", "N -1.025 -1.435 0.025", "N 0.718 0.642 0.831", "Si 0.964 -0.075 2.375", "H 0.323 -0.764 -2.800", "H 1.501 0.442 -2.215", "H 1.592 -1.239 -1.634", "H -2.058 0.946 -1.892", "H -2.231 1.432 -0.182", "H -1.025 2.236 -1.218", "H -0.502 -2.303 0.130", "H -1.777 -1.390 0.711", "H 1.195 1.532 0.678", "H 1.566 -1.434 2.292", "H 1.887 0.795 3.150", "H -0.295 -0.225 3.157"], "the reactants' complex": ["C 1.480 -0.225 -2.469", "Si 1.132 -1.125 -0.893", "C 2.052 -2.709 -0.640", "N 1.778 -0.006 0.429", "N -0.544 -1.297 -0.608", "Si -1.439 -2.427 0.349", "O 0.058 2.157 0.806", "P -0.999 1.931 1.861", "O -2.217 1.112 1.242", "O -1.629 3.357 2.288", "O -0.591 1.277 3.144", "O 1.119 -0.829 3.083", "O -0.551 3.074 -1.650", "O -2.327 1.051 -1.400", "H 1.190 -0.842 -3.334", "H 0.910 0.717 -2.511", "H 2.552 0.014 -2.556", "H 1.755 -3.455 -1.393", "H 1.859 -3.130 0.360", "H 3.136 -2.536 -0.733", "H 2.764 0.250 0.305", "H 1.679 -0.428 1.380", "H -1.121 -0.523 -0.959", "H -2.871 -2.303 -0.011", "H -0.972 -3.810 0.075", "H -1.304 -2.204 1.814", "H 1.218 0.880 0.486", "H -2.290 1.122 0.240", "H -1.879 3.914 1.532", "H 0.579 -1.634 3.080", "H 0.463 -0.086 3.138", "H 0.198 2.894 -2.238", "H -0.249 2.793 -0.746", "H -1.746 1.813 -1.662", "H -3.191 1.214 -1.807"], "saddle 1": ["C -1.820 1.405 1.060", "Si -1.743 0.506 -0.559", "C -2.237 -1.283 -0.630", "N -3.405 1.198 -1.258", "N -0.735 1.137 -1.835", "Si 0.556 2.301 -1.629", "O 0.465 -0.237 0.212", "P 1.271 -1.283 -0.539", "O 2.797 -0.829 -0.632", "O 0.815 -1.226 -2.071", "O 1.176 -2.696 -0.044", "O 2.752 -3.357 2.068", "O 1.713 0.848 2.366", "O 3.840 -0.825 1.795", "H -0.961 1.204 1.709", "H -2.738 1.090 1.584", "H -1.889 2.491 0.890", "H -1.558 -1.940 -0.074", "H -3.248 -1.392 -0.205", "H -2.274 -1.624 -1.677", "H -4.206 0.956 -0.662", "H -3.628 0.842 -2.195", "H -1.231 1.264 -2.722", "H 0.329 3.406 -2.594", "H 0.557 2.843 -0.253", "H 1.886 1.713 -1.914", "H 0.269 -0.410 -2.231", "H -3.396 2.223 -1.332", "H 3.266 -0.827 0.262", "H 2.186 -3.493 2.842", "H 2.127 -3.163 1.321", "H 1.192 0.623 3.151", "H 1.200 0.476 1.602", "H 3.150 -0.216 2.153", "H 3.525 -1.728 2.041"], "intermediate 1": ["C -1.605 -0.074 1.743", "Si -1.231 0.236 -0.068", "C -0.790 1.977 -0.610", "N -3.260 0.666 -0.314", "N -1.448 -1.073 -1.234", "Si -0.227 -1.527 -2.392", "O 3.009 -0.825 0.075", "P 1.721 -0.727 0.830", "O 1.849 0.225 2.089", "O 1.329 -2.100 1.499", "O 0.565 -0.243 -0.052", "O -0.930 -3.158 0.709", "O 2.692 2.610 1.407", "O 3.998 1.570 -0.743", "H -2.391 -0.839 1.847", "H -1.993 0.855 2.195", "H -0.737 -0.396 2.332", "H -0.030 2.385 0.075", "H -0.335 1.948 -1.614", "H -1.640 2.674 -0.639", "H -3.483 0.963 -1.269", "H -3.548 1.432 0.302", "H 3.706 0.654 -0.496", "H -0.945 -2.206 -3.503", "H 0.509 -0.373 -2.966", "H 0.762 -2.487 -1.847", "H -2.391 -1.207 -1.599", "H -3.874 -0.125 -0.099", "H 0.463 -2.527 1.192", "H -1.232 -2.538 -0.002", "H -0.785 -4.007 0.263", "H 1.951 3.149 1.090", "H 3.201 2.360 0.592", "H 4.962 1.566 -0.651", "H 2.158 1.162 1.859"], "saddle 2": ["C 1.721 0.567 2.042", "Si 0.090 0.875 1.182", "C -1.485 1.362 2.062", "N 0.599 2.950 1.229", "N 0.175 1.028 -0.632", "Si -1.260 1.501 -1.557", "O 0.685 -1.379 -1.136", "P 0.202 -2.046 0.199", "O -0.979 -3.040 -0.129", "O 1.269 -2.819 0.902", "O -0.399 -0.874 1.026", "O -0.635 -1.811 -3.537", "O 3.890 -2.090 0.620", "O -2.756 -2.306 -1.894", "H 1.891 1.290 2.854", "H 2.545 0.687 1.318", "H 1.781 -0.448 2.458", "H -2.079 2.065 1.455", "H -1.238 1.886 3.000", "H -2.114 0.494 2.300", "H -0.089 3.557 0.772", "H 1.503 3.152 0.791", "H 0.974 1.606 -0.917", "H -2.354 0.586 -1.170", "H -0.949 1.372 -2.997", "H -1.648 2.899 -1.252", "H 0.503 -0.244 -1.026", "H 0.671 3.277 2.197", "H -1.700 -2.705 -0.756", "H -0.063 -1.726 -2.740", "H -0.326 -2.612 -3.987", "H 3.930 -1.164 0.902", "H 2.937 -2.333 0.721", "H -2.100 -2.093 -2.607", "H -3.194 -1.465 -1.691"], "intermediate 2": ["C -1.551 0.034 2.358", "Si -0.173 -0.018 1.101", "C 1.465 -0.806 1.528", "N 0.434 1.811 1.599", "N -0.807 -1.825 0.299", "Si -2.366 -1.804 -0.585", "O -0.529 0.574 -0.438", "P 0.223 1.322 -1.626", "O 1.670 1.502 -1.241", "O -0.554 2.555 -1.988", "O 0.084 0.297 -2.845", "O 1.124 -2.024 -1.990", "O 3.367 -0.562 -1.520", "O -1.503 3.718 0.313", "H -2.326 0.750 2.040", "H -2.034 -0.940 2.525", "H -1.154 0.388 3.322", "H 2.108 -0.155 2.136", "H 1.292 -1.741 2.085", "H 2.013 -1.069 0.611", "H 0.664 1.902 2.593", "H 1.275 2.065 1.069", "H -0.801 -2.536 1.038", "H -2.085 -1.552 -2.010", "H -3.237 -0.757 -0.017", "H -3.011 -3.128 -0.420", "H -0.064 -2.097 -0.367", "H -0.277 2.525 1.370", "H 2.786 0.243 -1.428", "H 1.243 -2.755 -2.615", "H 0.440 -0.611 -2.624", "H 2.029 -1.647 -1.833", "H 3.889 -0.407 -2.322", "H -2.416 3.418 0.432", "H -1.219 3.329 -0.551"], "saddle 3": ["C -2.015 0.357 2.106", "Si -0.445 0.557 1.152", "C 1.004 -0.526 1.518", "N 0.183 2.198 1.817", "N -1.489 -1.889 -0.056", "Si -3.061 -1.699 -0.755", "O -0.689 1.007 -0.410", "P 0.057 1.300 -1.801", "O 1.548 1.291 -1.546", "O -0.544 2.527 -2.397", "O -0.345 0.062 -2.718", "O 3.090 -0.895 -1.383", "O 2.536 2.887 0.373", "O 0.837 -2.219 -2.066", "H -2.866 0.759 1.533", "H -2.216 -0.698 2.333", "H -1.952 0.912 3.056", "H 1.932 -0.048 1.171", "H 1.075 -0.654 2.612", "H 0.921 -1.517 1.057", "H 0.369 2.164 2.827", "H 1.074 2.501 1.355", "H -1.423 -2.570 0.701", "H -3.192 -0.361 -1.378", "H -4.054 -1.831 0.339", "H -3.394 -2.704 -1.805", "H -0.708 -2.039 -0.699", "H -0.497 2.956 1.676", "H 2.251 2.312 -0.385", "H 3.328 -1.021 -0.452", "H 0.097 -0.810 -2.490", "H 2.550 -0.060 -1.401", "H 3.322 2.454 0.738", "H 0.980 -2.824 -2.809", "H 1.735 -1.878 -1.812"], "the products' complex": ["C 1.714 0.564 -1.157", "Si 0.353 -0.676 -1.241", "C 0.858 -2.384 -1.704", "N -0.776 -0.079 -2.568", "N 0.967 0.157 3.364", "Si 2.095 -1.203 2.961", "O -1.176 1.650 0.701", "P -1.640 0.210 0.935", "O -3.017 -0.074 0.364", "O -1.468 -0.244 2.378", "O -0.599 -0.734 0.088", "O 1.099 2.490 1.816", "O -3.212 -1.364 -1.950", "O -1.371 2.589 -1.781", "H 2.286 0.553 -2.099", "H 2.402 0.320 -0.332", "H 1.321 1.578 -0.997", "H -0.021 -3.039 -1.814", "H 1.513 -2.807 -0.926", "H 1.414 -2.377 -2.655", "H -1.687 -0.597 -2.539", "H -1.014 0.933 -2.433", "H -0.043 -0.044 3.029", "H 2.090 -1.319 1.494", "H 1.549 -2.405 3.621", "H 3.425 -0.837 3.485", "H 1.206 1.056 2.872", "H -0.382 -0.180 -3.511", "H 0.927 0.361 4.371", "H 1.781 2.481 1.129", "H 0.260 2.198 1.355", "H -3.205 -0.886 -1.070", "H -4.005 -1.048 -2.407", "H -2.288 2.848 -1.958", "H -1.357 2.309 -0.821"]}, "run_times": ["search by a learned potential (OrbMol-v2) plus a model of solvation (35 atoms): 1,265 s on 32 vCPUs (Intel Xeon).", "convergence of saddles, with the descents to their ends, by B3LYP-D4 in C-PCM water, in PySCF, 3 runs (35 atoms): 854 to 1,432 s each on 16 vCPUs (AMD EPYC).", "relaxation of the lowest candidates by B3LYP-D4 in C-PCM water, in PySCF, 4 runs (35 atoms): 623 to 800 s each on 16 vCPUs (Intel Xeon).", "vibrations by B3LYP-D4 in C-PCM water, in PySCF, 7 runs (35 atoms): 783 to 1,590 s each on 32 vCPUs (AMD EPYC, Intel Xeon).", "search by a learned potential (OrbMol-v2) plus a model of solvation, 3 runs (17 to 19 atoms): 236 to 428 s each on 16 vCPUs (AMD EPYC, Intel Xeon).", "relaxation of the lowest candidates by B3LYP-D4 in C-PCM water, in PySCF, 4 runs (7 to 18 atoms): 19 to 276 s each on 4 vCPUs (AMD EPYC, Intel Xeon).", "vibrations by B3LYP-D4 in C-PCM water, in PySCF, 3 runs (17 to 19 atoms): 185 to 263 s each on 16 vCPUs (AMD EPYC, Intel Xeon).", "search by a learned potential (OrbMol-v2) plus a model of solvation, 2 runs (7 to 8 atoms): 22 to 161 s each on 4 vCPUs (AMD EPYC).", "vibrations by B3LYP-D4 in C-PCM water, in PySCF, 2 runs (7 to 8 atoms): 32 to 79 s each on 4 vCPUs (AMD EPYC).", "relaxation of the lowest candidates by B3LYP-D4 in C-PCM water, in PySCF (19 atoms): 216 s on 8 vCPUs (Intel Xeon).", "def2-TZVPD single points in PySCF, in four functionals in SMD water, and in ωB97M-V also in C-PCM and a vacuum, 7 runs (35 atoms): 804 to 1,258 s each on 8 vCPUs (AMD EPYC).", "def2-TZVPD single points in PySCF, in four functionals in SMD water, and in ωB97M-V also in C-PCM and a vacuum, 5 runs (7 to 19 atoms): 45 to 331 s each on 4 vCPUs (AMD EPYC)."]}